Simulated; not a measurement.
{"material": "amorphous Zn₀.₆Zr₀.₄O₀.₈₅N₀.₃₇ on InGaAs₂", "family": "amorphous insulators on silicon, germanium and other cubic channels", "design": {"channel": "InGaAs2", "host": "Zn", "guest": "Zr", "share": 0.4, "nitrogen": 0.3}, "what": "one cell of amorphous Zn₀.₆Zr₀.₄O₀.₈₅N₀.₃₇", "formula": "Zn33Zr22N20O47", "method": "Quenched from the melt with the learned potential PET-MAD, which also gave the vibrations, and relaxed with its cell in r²SCAN (our DFT code). The gap with vibrations is from one snapshot, so its difference from the gap at rest is noisy. A gap is at Γ. It passes over one filled level for every 20 anions, and up to as many empty ones that are spread over fewer than ten atoms. The optical permittivity is from r²SCAN in VASP.", "check_against_measurements": {"summary": "This method failed its check, against internal photoemission from one group on 12 channels and photoemission from seven groups on silicon. Between channels, a change in the insulator's conduction edge over the channel's valence edge was 0.68 eV off (root mean square), where 0.5 was allowed and predicting no change gives 0.70. A change of insulator was 0.69 eV off for electrons, against 0.64, and 0.87 for holes, against 0.92. Without silica, both were about twice as far off as predicting no change. Against internal photoemission, the conduction edges of insulators other than silica lay 0.5 eV too low on silicon, on average, and 0.5 eV too high on germanium. Barriers for holes were 0.7 eV too high on average, and Al₂O₃'s and HfO₂'s on silicon 0.9 to 2.3 eV too high. Nine of the alloy channels weren't compared, SiGe among them. The channel's gap, which the barrier for electrons subtracts, is unchecked, as are the density, the permittivity and the bonds.", "properties": {}}, "caveats": ["By our own rule, a cell is partly crystallised if its cations' strongest Bragg peak is over half a perfect crystal's. Glassy ones have 0.15 to 0.4 of it, and some lie between.", "The hybrid's gaps of these glasses can miss those of real films by about 2 eV either way. Silica's is 9.9 eV against a measured 8.9 (Afanas'ev and Stesmans, 2000)."], "quench_ps": 15.0, "partly_crystallised": false, "density_g_cm3": 5.372, "optical_permittivity_zz": 5.116, "gap_ev": {"r2scan": 2.114, "hse06": 3.042, "dielectric_dependent_pbe0": 3.337, "dielectric_dependent_pbe0_with_vibrations": 3.375}, "cations": {"Zn": {"anions_around": 3.697, "median_bond_angstrom": 2.003}, "Zr": {"anions_around": 5.955, "median_bond_angstrom": 2.151}}, "largest_force_left_ev_angstrom": 0.034, "structure_from_learned_potential": {"lattice_angstrom": [[11.731, 0.0, 0.0], [0.0, 11.731, 0.0], [0.0, 0.0, 11.731]], "sites_fractional": [["Zr", 0.5544, 0.0311, 0.1457], ["O", 0.1306, 0.8396, 0.3269], ["N", 0.5099, 0.9437, 0.005], ["O", 0.4429, 0.8207, 0.8121], ["Zn", 0.7446, 0.2625, 0.1622], ["O", 0.4932, 0.2677, 0.3646], ["O", 0.2762, 0.1974, 0.4116], ["Zn", 0.6436, 0.2078, 0.4111], ["Zn", 0.2372, 0.5189, 0.4608], ["Zr", 0.9663, 0.8374, 0.2571], ["Zr", 0.694, 0.4186, 0.6008], ["O", 0.0517, 0.8444, 0.0867], ["O", 0.9302, 0.7139, 0.8552], ["Zn", 0.089, 0.9848, 0.0054], ["O", 0.8663, 0.4201, 0.5337], ["Zn", 0.5164, 0.9091, 0.4394], ["N", 0.7463, 0.2949, 0.3193], ["Zr", 0.5161, 0.2284, 0.7262], ["N", 0.384, 0.9822, 0.3719], ["Zn", 0.2012, 0.4681, 0.1633], ["O", 0.974, 0.1095, 0.0315], ["N", 0.0286, 0.2526, 0.3676], ["O", 0.3806, 0.3503, 0.7666], ["Zn", 0.3893, 0.1317, 0.3041], ["O", 0.6059, 0.5709, 0.6552], ["N", 0.4144, 0.5135, 0.4847], ["Zn", 0.5166, 0.7007, 0.8996], ["O", 0.9325, 0.3038, 0.8516], ["O", 0.4108, 0.1761, 0.5901], ["N", 0.8864, 0.9943, 0.2625], ["Zn", 0.3612, 0.4691, 0.9448], ["Zn", 0.0253, 0.8269, 0.7819], ["O", 0.1611, 0.2184, 0.1371], ["O", 0.6295, 0.9, 0.2459], ["Zn", 0.9018, 0.7821, 0.0118], ["Zn", 0.0038, 0.2539, 0.1069], ["Zr", 0.1024, 0.7876, 0.4929], ["N", 0.9357, 0.7603, 0.4178], ["Zn", 0.2004, 0.9854, 0.8057], ["O", 0.5221, 0.3707, 0.6169], ["Zr", 0.3881, 0.3314, 0.4865], ["Zr", 0.285, 0.1919, 0.0211], ["N", 0.42, 0.1567, 0.1434], ["Zr", 0.8448, 0.6077, 0.45], ["Zr", 0.6754, 0.7244, 0.2295], ["N", 0.804, 0.9111, 0.9843], ["Zr", 0.7215, 0.0636, 0.6141], ["O", 0.0796, 0.5719, 0.1214], ["Zn", 0.0221, 0.1673, 0.8762], ["O", 0.889, 0.3682, 0.0877], ["Zn", 0.953, 0.1125, 0.3524], ["Zn", 0.2911, 0.8746, 0.2902], ["Zr", 0.4572, 0.5098, 0.7174], ["O", 0.1437, 0.6322, 0.5226], ["O", 0.7704, 0.5419, 0.9589], ["N", 0.2657, 0.4341, 0.3117], ["Zn", 0.609, 0.8007, 0.6762], ["Zn", 0.8422, 0.9942, 0.8593], ["O", 0.181, 0.7754, 0.7531], ["O", 0.2558, 0.8677, 0.5319], ["O", 0.5162, 0.4563, 0.188], ["O", 0.6786, 0.2357, 0.5891], ["O", 0.3298, 0.9841, 0.7045], ["O", 0.9181, 0.5138, 0.3192], ["Zn", 0.3358, 0.8986, 0.044], ["Zr", 0.996, 0.0565, 0.6438], ["O", 0.72, 0.5472, 0.1927], ["N", 0.497, 0.792, 0.5575], ["O", 0.1815, 0.2359, 0.8769], ["Zr", 0.7854, 0.3704, 0.908], ["Zr", 0.3439, 0.7973, 0.6651], ["O", 0.3118, 0.3747, 0.0623], ["Zn", 0.4415, 0.3166, 0.1767], ["Zn", 0.1182, 0.2466, 0.5066], ["Zn", 0.8551, 0.8244, 0.5494], ["N", 0.5009, 0.534, 0.8941], ["O", 0.7365, 0.8931, 0.6298], ["O", 0.6778, 0.5069, 0.4511], ["N", 0.5875, 0.7077, 0.0639], ["Zr", 0.9453, 0.3801, 0.6856], ["O", 0.3401, 0.6262, 0.689], ["O", 0.2282, 0.4937, 0.8537], ["Zn", 0.7464, 0.9815, 0.3408], ["Zn", 0.8939, 0.3448, 0.3734], ["O", 0.2306, 0.3583, 0.5764], ["Zn", 0.1583, 0.7159, 0.1154], ["Zr", 0.3044, 0.0473, 0.5248], ["O", 0.7116, 0.7112, 0.4029], ["N", 0.8609, 0.7202, 0.1678], ["O", 0.0722, 0.4795, 0.7106], ["Zr", 0.4468, 0.9975, 0.8507], ["O", 0.6665, 0.7416, 0.8187], ["N", 0.3013, 0.7835, 0.149], ["N", 0.6871, 0.1242, 0.0913], ["O", 0.639, 0.0375, 0.449], ["N", 0.2652, 0.0171, 0.9596], ["O", 0.0044, 0.8769, 0.617], ["O", 0.8403, 0.0935, 0.7373], ["N", 0.7931, 0.4525, 0.7488], ["Zn", 0.6527, 0.4298, 0.2977], ["Zn", 0.6552, 0.8496, 0.9879], ["Zn", 0.5992, 0.2021, 0.9708], ["Zn", 0.833, 0.0301, 0.0989], ["N", 0.0384, 0.0008, 0.8186], ["O", 0.0442, 0.2367, 0.6667], ["O", 0.8743, 0.0667, 0.5186], ["O", 0.8398, 0.655, 0.6204], ["N", 0.5087, 0.6691, 0.3026], ["O", 0.657, 0.3544, 0.0345], ["O", 0.571, 0.0551, 0.7323], ["Zn", 0.1717, 0.6123, 0.7488], ["Zn", 0.4468, 0.7202, 0.1581], ["O", 0.1381, 0.0718, 0.5454], ["Zr", 0.2058, 0.3554, 0.756], ["Zn", 0.1752, 0.2866, 0.295], ["Zr", 0.5445, 0.6374, 0.47], ["Zn", 0.4067, 0.5298, 0.3047], ["Zr", 0.7944, 0.6323, 0.7885], ["Zr", 0.6068, 0.5245, 0.0467], ["Zr", 0.8992, 0.5456, 0.1545], ["O", 0.4468, 0.1725, 0.8896], ["O", 0.6535, 0.2768, 0.826]]}, "structure_after_r2scan": {"lattice_angstrom": [[11.764, -0.078, -0.039], [-0.078, 11.89, 0.047], [-0.039, 0.047, 11.485]], "sites_fractional": [["Zr", 0.5536, 0.0331, 0.1531], ["O", 0.1308, 0.8363, 0.3368], ["N", 0.5081, 0.9439, 0.0118], ["O", 0.4404, 0.823, 0.8178], ["Zn", 0.7488, 0.2621, 0.1652], ["O", 0.492, 0.2767, 0.3579], ["O", 0.2759, 0.1975, 0.4047], ["Zn", 0.6406, 0.2107, 0.4131], ["Zn", 0.2368, 0.5168, 0.4555], ["Zr", 0.9682, 0.8345, 0.2638], ["Zr", 0.6914, 0.4229, 0.6071], ["O", 0.0506, 0.8448, 0.0923], ["O", 0.9329, 0.7205, 0.8578], ["Zn", 0.0914, 0.9876, 0.0162], ["O", 0.8653, 0.4229, 0.5362], ["Zn", 0.5186, 0.909, 0.4263], ["N", 0.744, 0.2988, 0.324], ["Zr", 0.5205, 0.2269, 0.726], ["N", 0.3861, 0.9865, 0.3629], ["Zn", 0.1943, 0.4757, 0.1555], ["O", 0.9767, 0.1101, 0.0486], ["N", 0.0235, 0.2528, 0.3431], ["O", 0.3797, 0.3356, 0.7596], ["Zn", 0.3817, 0.1338, 0.2928], ["O", 0.6, 0.5674, 0.6583], ["N", 0.4127, 0.5082, 0.4876], ["Zn", 0.5172, 0.6977, 0.8949], ["O", 0.9248, 0.2927, 0.853], ["O", 0.4156, 0.1724, 0.5843], ["N", 0.8861, 0.9863, 0.2688], ["Zn", 0.3637, 0.4696, 0.9448], ["Zn", 0.0333, 0.8318, 0.7836], ["O", 0.1703, 0.2087, 0.141], ["O", 0.623, 0.8969, 0.2557], ["Zn", 0.8998, 0.7856, 0.0153], ["Zn", 0.0016, 0.2423, 0.1499], ["Zr", 0.1055, 0.7833, 0.5094], ["N", 0.9424, 0.7499, 0.4253], ["Zn", 0.2018, 0.0107, 0.8084], ["O", 0.5226, 0.3696, 0.6172], ["Zr", 0.3908, 0.3283, 0.4858], ["Zr", 0.2845, 0.1916, 0.0185], ["N", 0.4291, 0.1655, 0.1348], ["Zr", 0.8454, 0.6029, 0.4502], ["Zr", 0.6762, 0.7229, 0.2326], ["N", 0.8004, 0.9107, 0.9878], ["Zr", 0.7212, 0.0666, 0.6131], ["O", 0.0726, 0.5755, 0.1136], ["Zn", 0.018, 0.1668, 0.8921], ["O", 0.8894, 0.3632, 0.0936], ["Zn", 0.9459, 0.1107, 0.3558], ["Zn", 0.2879, 0.8722, 0.2933], ["Zr", 0.4438, 0.504, 0.7144], ["O", 0.1458, 0.6231, 0.5294], ["O", 0.7793, 0.541, 0.9716], ["N", 0.2618, 0.4405, 0.3044], ["Zn", 0.6158, 0.8035, 0.6739], ["Zn", 0.8417, 0.9919, 0.8603], ["O", 0.1709, 0.7676, 0.7149], ["O", 0.261, 0.8716, 0.5241], ["O", 0.5108, 0.4618, 0.1859], ["O", 0.6778, 0.2374, 0.5941], ["O", 0.3294, 0.9885, 0.7069], ["O", 0.9173, 0.5116, 0.3173], ["Zn", 0.3366, 0.899, 0.0468], ["Zr", 0.9961, 0.0578, 0.6447], ["O", 0.7162, 0.5495, 0.1992], ["N", 0.5019, 0.8, 0.554], ["O", 0.1794, 0.2294, 0.8697], ["Zr", 0.7871, 0.3676, 0.9166], ["Zr", 0.35, 0.8042, 0.662], ["O", 0.2993, 0.378, 0.0548], ["Zn", 0.4399, 0.3216, 0.1762], ["Zn", 0.1133, 0.2405, 0.4926], ["Zn", 0.853, 0.8182, 0.5494], ["N", 0.5029, 0.5327, 0.8913], ["O", 0.7403, 0.8981, 0.6244], ["O", 0.6752, 0.5087, 0.4534], ["N", 0.5873, 0.7069, 0.0641], ["Zr", 0.942, 0.3737, 0.6899], ["O", 0.3575, 0.6401, 0.6719], ["O", 0.2639, 0.4976, 0.8093], ["Zn", 0.7452, 0.9784, 0.3439], ["Zn", 0.8931, 0.3484, 0.3741], ["O", 0.2265, 0.3526, 0.5644], ["Zn", 0.1551, 0.7167, 0.1149], ["Zr", 0.3053, 0.0487, 0.5184], ["O", 0.7128, 0.7116, 0.4096], ["N", 0.8584, 0.7196, 0.1732], ["O", 0.072, 0.4671, 0.7221], ["Zr", 0.4534, 0.9971, 0.8499], ["O", 0.6695, 0.7407, 0.8185], ["N", 0.2995, 0.7804, 0.1499], ["N", 0.688, 0.1228, 0.0985], ["O", 0.6393, 0.0448, 0.4462], ["N", 0.2613, 0.0183, 0.9686], ["O", 0.9994, 0.8841, 0.6144], ["O", 0.8425, 0.092, 0.7375], ["N", 0.795, 0.4541, 0.7569], ["Zn", 0.6491, 0.4287, 0.301], ["Zn", 0.6511, 0.8496, 0.9909], ["Zn", 0.5932, 0.2052, 0.9808], ["Zn", 0.8316, 0.0293, 0.1029], ["N", 0.0392, 0.0027, 0.8236], ["O", 0.0436, 0.2374, 0.6582], ["O", 0.8759, 0.0793, 0.5165], ["O", 0.8381, 0.6524, 0.6247], ["N", 0.5073, 0.6699, 0.3067], ["O", 0.6543, 0.3567, 0.0404], ["O", 0.5763, 0.0537, 0.7335], ["Zn", 0.1755, 0.6045, 0.709], ["Zn", 0.4451, 0.7182, 0.1575], ["O", 0.1387, 0.0741, 0.5416], ["Zr", 0.2066, 0.3467, 0.7436], ["Zn", 0.1827, 0.2934, 0.2885], ["Zr", 0.5425, 0.6392, 0.4771], ["Zn", 0.4066, 0.5316, 0.3056], ["Zr", 0.7983, 0.6332, 0.7953], ["Zr", 0.6069, 0.5251, 0.048], ["Zr", 0.8939, 0.5458, 0.1486], ["O", 0.4475, 0.1677, 0.8875], ["O", 0.6541, 0.276, 0.8317]]}, "run_times": ["r²SCAN and HSE06 on the channel's crystal in our DFT code (8 atoms): 279 s on 16 vCPUs (AMD EPYC).", "melt, quench and vibrations of the glass with PET-MAD, 6 runs (122 atoms): 2,447 to 2,571 s each on 4 vCPUs (AMD EPYC).", "r²SCAN relaxation of the glass in our DFT code, 6 runs (122 atoms): 163 to 595 s each on 16 vCPUs (AMD EPYC, Intel Xeon).", "levels of the glass in our DFT code, once with HSE06 and twice with dielectric-dependent PBE0, 6 runs (122 atoms): 713 to 1,082 s each on 16 vCPUs (Intel Xeon).", "melt and quench of the insulator on the channel with PET-MAD, 10 runs (265 atoms): 601 to 1,542 s each on 16 vCPUs (AMD EPYC, Intel Xeon).", "r²SCAN relaxation of the stack in our DFT code, 10 runs (265 atoms): 238 to 955 s each on 16 vCPUs (AMD EPYC, Intel Xeon)."]}